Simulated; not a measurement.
{"formula": "BaSO3", "space_group": "P2_1/m", "property": "Bader charges", "method": {"name": "r²SCAN, with Bader's analysis of the density", "program": "our DFT code", "known_error": "In our tests on over 100 crystals, our DFT code's and VASP's mean charges of an element differed by 0.01 e in the median, and by about 0.3 e at most, in perchlorates, where our DFT code's match a calculation with all the electrons."}, "notes": ["A Bader charge is not an oxidation state: in a salt it's usually smaller, and in an alloy it also counts how the atoms share the space.", "Our own script averages the atoms' charges, and gives any maximum of the density on a bond between two like atoms of a non-metal or metalloid to those atoms.", "The remaining notes are on the crystal's structure and ground state.", "The gap in r²SCAN is typically 20 to 30% too narrow, by our tests."], "structure": {"cell": {"a": 4.665, "b": 5.499, "c": 6.637, "beta": 105.99}, "sites": [["Ba", "2e", 0.1579, 0.25, 0.2736], ["S", "2e", 0.4224, 0.25, 0.8252], ["O", "2e", 0.764, 0.25, 0.8702], ["O", "4f", 0.32, 0.0299, 0.6814]], "relaxed_in": "r²SCAN", "starting_structure": "a calculated one from the Open Quantum Materials Database"}, "values": {"mean_charges_e": {"Ba": 1.68, "S": 2.58, "O": -1.42}, "mean_basin_volumes_Å3": {"Ba": 23.9, "S": 11.0, "O": 15.6}}, "ground_state": {"method": "r²SCAN", "program": "our DFT code", "energy_above_hull_meV_per_atom": 86, "magnetic_order": "none"}, "run_times": {"this_property": ["Our DFT code, r²SCAN single point with Bader charges (10 atoms, 240 k-points): 26 s on 4 vCPUs (Intel Xeon)."]}}